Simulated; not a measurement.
{"stack_from_the_bottom_up": "Al-terminated CuAl2(110) | about 7.5 B atoms per nm² | Al2-terminated CuAl2(110)", "subject": "The electrical resistance and the adhesion of a join that holds foreign atoms, such as an etch, a precursor or the air leaves, as at the floor of a via in a chip's wiring.", "series": ["Conductors on both sides of about 7.5 B atoms per nm² (what changes is the conductor)", "About 7.5 foreign atoms per nm² between two crystals of Al-terminated CuAl2(110) (what changes is their element)"], "method": {"structure": "Plane-wave PAW r²SCAN in our DFT code, at 0 K, with a smooth cutoff centred on 450 eV and no spin–orbit coupling. The slab has 104 atoms and 61 Å², with vacuum beyond it and a dipole correction. Its crystals share one plane lattice, at which each bulk was relaxed along the normal. Each lead's outer planes keep that bulk's spacing, and the upper ones move as one block. The rest was relaxed with 12 k-points in the plane and 0.2 eV of Gaussian smearing, without spin.", "search": "The learned potentials PET-MAD-XS and PET-MAD proposed forms, in 2,700 relaxations and short anneals. Those varied each crystal's translation and twin, the foreign atoms' places, those of a compound's unlike atoms, and the number of each lead's atoms at its face (by whole formula units), which come from or go to its bulk. The first, independent searches ended 0.01, 0.08, 0.08 and 0.11 J/m² over PET-MAD's lowest, and others went on from their forms, so a lower one may well exist. r²SCAN relaxed 14 forms, and the lowest that kept both leads' crystals whole is given. The faces, their orientation and the repeat were chosen, and the foreign atoms were kept at the join and from forming a gas's molecules, so their loss wasn't tried.", "resistance": "Landauer transmission at zero bias between two semi-infinite perfect crystals, from plane-wave PAW DFT in our DFT code, in r²SCAN, PBEsol and LAK (the meta-GGA of Lebeda, Aschebrock and Kümmel), all on one structure. The junction's potential comes from a slab of 191 atoms, with about 15 Å or more of each crystal, k-points that span 38 Å or more, a Gaussian smearing of 0.1 eV and no search for lower electronic states. Each crystal's potential comes from a bulk run of its own. The plane waves fade out smoothly around 450 eV in r²SCAN, 360 eV in PBEsol and 570 eV in LAK. The conductance per area, G, is averaged over the electrons' energies at 300 K, with the atoms at rest, and is summed over 100 inequivalent k-points in r²SCAN, on a fixed mesh of 14×14. With G₁ and G₂ the perfect crystals' ballistic conductances, the specific resistance is 1/G − (1/G₁ + 1/G₂)/2, a formula that takes the arriving electrons' directions to be randomised. 1 fΩ m² is 10⁻¹⁵ Ω m².", "adhesion": "The work of separation is the least that was found for a cut at the join, with the foreign atoms free to take any place on either face, so a fast crack may need more. The leads' atoms only relax after each such move, though that can rebuild a face. None comes from or goes to the bulk on parting, so the faces keep any vacancies of the join. The potentials relaxed 1,170 partings, and r²SCAN their best 6. Those came from two independent searches, whose works differed by 0.07 J/m² (3.2%). They tried other places for the foreign atoms only in cuts that ran among them or within about a plane of the nearest, though then from any depth, and only relaxed the other cuts. Each half keeps the stack's plane lattice, and was shaken and relaxed by r²SCAN, with no other search for reconstructions. The energies are single points with 28 k-points and 0.15 eV of smearing, extrapolated to none, each with a search for lower electronic states, which tries other magnetic orders in r²SCAN only. PBEsol and RPBE use r²SCAN's structures, scaled evenly to their own mean volume of the two leads."}, "checks_and_errors": {"resistance": "This method missed its lab check. On sharp joins of 27 pairs of elemental metals, the main method differed from the resistances measured in cold, mostly sputtered multilayers by a factor of 1.8 on average, with 16 too high, and several off by over threefold. A magnet counted by a quarter of the sum of its two spins' resistances. Without the 4 pairs that mix most in those samples the mean factor was 1.6. Where two pairs' measurements differ by over 75%, it ordered them rightly 83% of the time. Through a layer of h-BN it was many orders of magnitude under the one measurement, whose transferred sheet may not have been in clean contact. We found no usable measurement for a conducting liner, a residue or a compound's join. As a second code, SIESTA with TBtrans repeated 88 of our smaller junctions in PBEsol, on the same structures and by the same formula. Of those, 53 had a liner or residue, and 81 were drawn at random. It gave no result on 2 more. It hadn't finished 2 more. Our DFT code's whole resistance differed from SIESTA's by a median 1.9%, and by at most 17%.", "adhesion": "Works of adhesion missed our lab check, on 12 similar pairs, nearly all with Cu. Clean cells at 0 K differed from the measurements, most of which were made hot, by 99% of their size on average (10 too high).", "our_tests_of_these_stacks": "In 12 stacks, longer leads with refined k-points moved the resistance by under 4%, but by 9% through graphene. In eight, denser k-points moved the work by under 1%. The structure is far less sure. Nearly tied forms have differed twofold in resistance. In ten such joins a repeat of 1.6 to 2 times the area, with nearly the same amount, changed the resistance by a median 11% and by up to 33%. It changed the work by a median 11% and by up to 43%, except that the weakest join's doubled. Those changes include any misses of the searches. In 12 drawn at random, a search of twice the effort from another seed ended over 0.01 J/m² lower twice and higher twice, by up to 0.09 J/m² (about 4% of a typical work). ", "limits": "A join with foreign atoms is in the lowest form that was found with the conductors' faces free to rearrange, and not as a process would leave it. Leads of one conductor are aligned or twinned, so their clean join has no ordinary grain boundary and little or no resistance, whereas two conductors' has its own. The repeat is too small for wide islands. Semilocal functionals can make an oxide or a halide conduct too well."}, "layers_in_r²SCAN": {"lower CuAl2": {"crystal": "θ phase", "surface_cells": 3, "principal_strains_in_the_plane_percent": [0.0, 0.0], "strain_along_the_normal_percent": 0.0}, "B": {"atoms": {"B": 5}, "atoms_per_nm2": 8.2, "range_of_their_heights_A": 2.52}, "upper CuAl2": {"crystal": "θ phase", "surface_cells": 3, "principal_strains_in_the_plane_percent": [0.0, 0.0], "strain_along_the_normal_percent": 0.0, "least_angle_between_its_closest_rows_and_those_of_the_crystal_below_deg": 0}, "the_conductor's_atoms_at_the_join_beyond_two_perfect_faces": -3}, "resistance": {"by_method": {"r²SCAN": {"specific_resistance_fOhm_m2": 0.705, "conductance_per_fOhm_m2": 0.5489, "perfect_crystal's_ballistic_conductance_per_fOhm_m2": 0.895, "percent_of_channels_reflected": 38.7, "change_in_the_resistance_on_every_other_k_point_percent": -0.1}, "PBEsol": {"specific_resistance_fOhm_m2": 0.662, "conductance_per_fOhm_m2": 0.5729, "perfect_crystal's_ballistic_conductance_per_fOhm_m2": 0.923, "percent_of_channels_reflected": 37.9, "change_in_the_resistance_on_every_other_k_point_percent": -0.8}, "LAK": {"specific_resistance_fOhm_m2": 0.724, "conductance_per_fOhm_m2": 0.5376, "perfect_crystal's_ballistic_conductance_per_fOhm_m2": 0.88, "percent_of_channels_reflected": 38.9, "change_in_the_resistance_on_every_other_k_point_percent": 0.0}}, "range_across_methods_as_percent_of_their_mean": 8.9, "what_it_adds_to_a_via_of_10_by_10_nm_in_r²SCAN_ohm": 7.05}, "adhesion": {"the weakest cut": {"work_of_separation_J_m2": {"r²SCAN": 2.21, "PBEsol": 2.49, "RPBE": 1.78}, "B_atoms_on_each_half": {"lower": 5, "upper": 0}, "outer_layers_of_each_relaxed_half_ending_at_its_face": {"lower": "3 Al / 5 Cu + 3 Al (over 0.9 Å) / 5 B + 4 Al (over 0.6 Å)", "upper": "3 Al / 6 Al / 3 Al / 6 Cu + 3 Al"}, "work_functions_of_the_parted_faces_in_r²SCAN_eV": {"lower half": 4.27, "upper half": 4.38}}}, "other_low_forms": [{"r²SCAN_energy_over_the_given_form_J_m2": 0.036, "r²SCAN_specific_resistance_fOhm_m2": 0.651, "doubts": ["Some of these results are doubtful; see the notes after them."], "notes_on_the_results": {"doubts": ["In r²SCAN: a crystal's potential in the slab strays from its bulk's by over 0.15 eV somewhere, so the slab may be too short."]}}, {"r²SCAN_energy_over_the_given_form_J_m2": 0.107, "r²SCAN_specific_resistance_fOhm_m2": 0.705}], "with_copper_for_comparison": {"Cu(111) | about 7.5 B atoms per nm² | Cu(111)": {"specific_resistance_fOhm_m2": {"r²SCAN": 0.353, "PBEsol": 0.345, "LAK": 0.369}, "work_of_separation_J_m2": {"r²SCAN": 2.71, "PBEsol": 2.92, "RPBE": 1.92}, "notes": ["On parting, 10 Cu of the leads moved by over 1 Å (up to 1.4), and the work includes whatever that rebuilding gains."]}}, "bonds_and_charges_in_r²SCAN": {"B": {"its_atoms": {"B": {"atoms": 5}}, "their_neighbours": {"B-B": {"shortest_A": 1.7, "within_2.02_A": {"for_each_atom": 1.6, "mean_A": 1.72}}, "B-Al": {"shortest_A": 2.22, "within_2.46_A": {"for_each_atom": 4.0, "mean_A": 2.31}}, "B-Cu": {"shortest_A": 2.22, "within_2.59_A": {"for_each_atom": 1.8, "mean_A": 2.34}}}, "the_leads'_atoms_within_its_range_of_heights": {"Al": {"atoms": 7}, "Cu": {"atoms": 5}}, "the_leads'_atoms_that_it_touches_beyond_that_range": {"Al": {"atoms": 7}, "Cu": {"atoms": 2}}}, "the leads' deeper relaxed planes": {"lower CuAl2": {"Al": {"atoms": 8}, "Cu": {"atoms": 6}}, "upper CuAl2": {"Cu": {"atoms": 4}, "Al": {"atoms": 12}}}}, "notes": ["From the bottom up, the repeat's layers of atoms around the B are 6 Cu / 3 Al / 6 Al / 5 Cu + 3 Al + 1 B (over 0.9 Å) / 2 Al + 2 B / 5 Al + 2 B / 3 Al / 6 Cu / 3 Al / 6 Al, with 0.7, 1.3, 1.8, 1.2, 1.2, 1.3, 0.7, 0.8 and 1.3 Å between their mean heights. Those foreign atoms have 4 bonds to each other. The plane there that the fewest bonds between the leads' atoms cross has 72% as many as in the lower crystal, counting a bond as fading from 2.63 to 2.94 Å.", "On parting, 3 Al of the leads moved by over 1 Å (up to 1.6), and the work includes whatever that rebuilding gains.", "In r²SCAN, PBEsol and LAK: a crystal's potential in the slab strays from its bulk's by over 0.15 eV somewhere, so the slab may be too short."], "structure": {"about": "The relaxed slab. Its first 21 atoms and its next 27 are perfect crystal, which the lower and the upper lead continue.", "cell_A": [[8.357, 0.0, 0.0], [-4.0471, 7.3117, 0.0], [0.0, 0.0, 38.0]], "atoms_A": [["Al", 5.603, 0.054, 10.744], ["Al", -2.666, 4.929, 10.744], ["Al", 1.469, 2.492, 10.744], ["Al", 2.85, 0.109, 9.392], ["Al", 2.937, 4.983, 9.392], ["Al", -1.285, 2.546, 9.392], ["Al", 4.222, 2.437, 9.392], ["Al", 0.0, 0.0, 9.392], ["Al", 0.088, 4.874, 9.392], ["Al", 1.469, 2.492, 8.041], ["Al", 5.603, 0.054, 8.041], ["Al", -2.666, 4.929, 8.041], ["Cu", 1.425, 0.054, 7.27], ["Cu", 1.512, 4.929, 7.27], ["Cu", 5.647, 2.492, 7.27], ["Cu", -0.555, 6.147, 7.27], ["Cu", 3.58, 3.71, 7.27], ["Cu", -0.642, 1.273, 7.27], ["Al", 3.536, 1.273, 6.5], ["Al", 3.624, 6.147, 6.5], ["Al", -0.599, 3.71, 6.5], ["Cu", -0.607, 1.254, 23.997], ["Cu", 3.615, 3.691, 23.997], ["Cu", -0.52, 6.129, 23.997], ["Cu", 1.46, 0.035, 23.997], ["Cu", 5.682, 2.473, 23.997], ["Cu", 1.547, 4.91, 23.997], ["Al", -2.631, 4.91, 24.768], ["Al", 5.638, 0.035, 24.768], ["Al", 1.504, 2.473, 24.768], ["Al", 2.972, 4.964, 26.119], ["Al", 2.885, 0.09, 26.119], ["Al", -1.25, 2.527, 26.119], ["Al", -4.012, 7.293, 26.119], ["Al", 4.257, 2.418, 26.119], ["Al", 0.123, 4.856, 26.119], ["Al", 5.638, 0.035, 27.471], ["Al", 1.504, 2.473, 27.471], ["Al", -2.631, 4.91, 27.471], ["Cu", 5.682, 2.473, 28.241], ["Cu", 1.547, 4.91, 28.241], ["Cu", 1.46, 0.035, 28.241], ["Cu", -0.607, 1.254, 28.241], ["Cu", 3.615, 3.691, 28.241], ["Cu", -0.52, 6.129, 28.241], ["Al", 3.659, 6.129, 29.011], ["Al", 3.571, 1.254, 29.011], ["Al", -0.564, 3.691, 29.011], ["Al", 1.567, 2.582, 16.343], ["Cu", 1.553, 4.953, 15.613], ["Cu", 1.468, 0.08, 15.741], ["Cu", 5.526, 2.586, 15.793], ["Cu", -0.601, 1.297, 15.647], ["Cu", -0.585, 6.111, 15.713], ["Al", 3.689, 6.043, 14.978], ["Al", -0.579, 3.694, 14.908], ["Al", 3.547, 1.267, 14.858], ["Al", 0.877, 6.225, 13.569], ["Al", 4.919, 3.673, 13.612], ["Al", 0.785, 1.311, 13.577], ["Al", 6.3, 1.244, 13.621], ["Al", -1.932, 6.15, 13.546], ["Al", 2.166, 3.678, 13.605], ["Al", 3.535, 1.263, 12.183], ["Al", 3.593, 6.168, 12.281], ["Al", -0.565, 3.693, 12.251], ["Cu", -0.557, 6.131, 11.48], ["Cu", 3.585, 3.723, 11.514], ["Cu", -0.645, 1.271, 11.477], ["Cu", 1.518, 4.935, 11.478], ["Cu", 5.658, 2.503, 11.52], ["Cu", 1.413, 0.041, 11.489], ["Al", -1.273, 2.521, 17.722], ["Al", 3.026, 4.766, 17.556], ["Al", -0.027, 0.036, 17.751], ["Al", 0.197, 4.875, 17.727], ["Al", 5.665, 0.077, 16.34], ["Al", 3.014, 0.318, 17.771], ["Al", -2.613, 4.959, 18.937], ["Al", 5.672, 0.058, 19.076], ["Al", 1.464, 2.512, 19.124], ["Cu", 1.472, 0.048, 19.802], ["Cu", 5.659, 2.473, 19.733], ["Cu", 1.562, 4.965, 19.799], ["Cu", -0.515, 6.177, 19.785], ["Cu", -0.586, 1.28, 19.844], ["Cu", 3.609, 3.684, 19.731], ["Al", -0.613, 3.752, 20.554], ["Al", 3.703, 6.108, 20.551], ["Al", 3.575, 1.268, 20.65], ["Al", 5.025, 3.728, 21.873], ["Al", 0.904, 6.202, 21.91], ["Al", 0.837, 1.326, 21.921], ["Al", -1.951, 6.066, 21.904], ["Al", 6.323, 1.206, 21.898], ["Al", 2.19, 3.658, 21.888], ["Al", 3.653, 6.131, 23.262], ["Al", 3.573, 1.254, 23.314], ["Al", -0.56, 3.689, 23.254], ["B", 4.819, 1.743, 17.719], ["B", 5.057, 5.497, 16.788], ["B", -2.652, 4.879, 15.307], ["B", 3.331, 2.552, 17.826], ["B", -1.866, 4.525, 16.796]]}, "run_times": ["r²SCAN relaxation of a bulk crystal, in our DFT code (6 atoms): 13 s on 16 vCPUs (AMD EPYC).", "r²SCAN relaxation of the bulk crystals on their common plane lattice, in our DFT code (6 atoms): 15 s on 16 vCPUs (AMD EPYC).", "search for the stack's forms with the learned potentials PET-MAD-XS and PET-MAD, 7 runs (104 atoms): 2,553 to 4,959 s each on 16 vCPUs (AMD EPYC, Intel Xeon).", "r²SCAN relaxation of the stack, in our DFT code, 14 runs (104 to 113 atoms): 104 to 406 s each on 16 vCPUs (AMD EPYC, Intel Xeon).", "r²SCAN single point of a strained bulk crystal, in our DFT code (6 atoms): 23 s on 16 vCPUs (AMD EPYC).", "r²SCAN single point, in our DFT code, 5 runs (48 to 104 atoms): 558 to 3,635 s each on 16 vCPUs (Intel Xeon).", "search for the weakest cut with the learned potentials PET-MAD-XS and PET-MAD, 2 runs (104 atoms): 404 to 413 s each on 16 vCPUs (AMD EPYC).", "r²SCAN relaxation of one of the parted halves, in our DFT code, 12 runs (36 to 68 atoms): 53 to 216 s each on 16 vCPUs (AMD EPYC, Intel Xeon).", "PBEsol relaxation of a bulk crystal, in our DFT code (6 atoms): 15 s on 16 vCPUs (AMD EPYC).", "PBEsol single point, in our DFT code, 3 runs (48 to 104 atoms): 215 to 738 s each on 16 vCPUs (Intel Xeon, Intel Xeon 6975P-C).", "RPBE relaxation of a bulk crystal, in our DFT code (6 atoms): 29 s on 16 vCPUs (AMD EPYC).", "RPBE single point, in our DFT code, 3 runs (48 to 104 atoms): 192 to 853 s each on 16 vCPUs (Intel Xeon).", "r²SCAN transmission in our DFT code, 3 runs (191 atoms): 55 to 57 s each on one H100.", "PBEsol transmission in our DFT code (191 atoms): 55 s on one H100.", "LAK transmission in our DFT code (191 atoms): 78 s on one H100."]}